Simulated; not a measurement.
{"material": "amorphous In₆₂Zn₂₅Si₁₃ oxide", "nominal_atomic_percent": {"In": 25.41, "O": 59.02, "Si": 5.33, "Zn": 10.25}, "how_its_cells_were_made": "The learned potential PET-MAD-S 1.6 cooled 6 melts of about 101 atoms (starting temperature 3000 to 3600 K) at 66 to 220 K/ps, with its pressure corrected to DFT's, to 45% of their starting temperature, and then to 300 K in a few ps. VASP, in r²SCAN+rVV10 without spin, then relaxed each glass's atoms and volume at 0 K. Springs kept the hot anions from pairing. So fast a quench leaves more disorder than a real glass has, and the composition may really crystallise or unmix.", "cell": "Number 5 of 6. One cell's values scatter about the glass's.", "atoms_in_the_cell": {"In": 26, "O": 61, "Si": 6, "Zn": 10}, "structure": {"method": "A learned potential's quench, last relaxed in r²SCAN+rVV10 by our DFT code.", "cubic_cell_side_angstrom": 11.028, "positions_angstrom": {"In": [[9.88, 3.24, 3.42], [7.29, 5.43, 9.63], [8.73, 10.48, 8.97], [0.66, 7.97, 8.74], [3.28, 2.14, 7.62], [2.54, 3.99, 2.94], [0.55, 2.25, 9.16], [0.15, 0.35, 6.73], [5.73, 10.89, 4.53], [7.97, 5.37, 2.0], [1.12, 1.51, 1.47], [3.35, 9.44, 2.43], [8.3, 8.33, 3.3], [2.33, 1.13, 4.27], [3.31, 10.6, 9.82], [0.62, 6.78, 2.76], [10.99, 4.95, 11.01], [5.11, 6.89, 4.0], [6.28, 7.97, 7.16], [9.53, 7.93, 0.5], [7.78, 5.27, 5.61], [0.84, 4.07, 5.65], [0.16, 9.88, 3.85], [4.37, 4.55, 5.73], [3.29, 9.73, 6.45], [6.36, 1.92, 9.93]], "O": [[3.56, 7.84, 5.16], [4.21, 8.9, 8.61], [4.74, 0.93, 9.09], [2.13, 5.72, 6.15], [5.27, 8.27, 2.45], [1.91, 8.21, 7.04], [10.39, 0.61, 4.84], [10.44, 1.06, 0.42], [2.53, 7.62, 2.08], [3.29, 6.61, 9.78], [9.51, 9.86, 7.03], [7.43, 10.03, 3.9], [0.97, 2.39, 7.01], [4.81, 2.35, 0.42], [10.15, 3.57, 9.7], [5.0, 8.24, 10.97], [5.71, 1.15, 2.66], [1.08, 7.77, 4.52], [7.78, 4.04, 3.59], [9.09, 6.2, 10.37], [1.91, 1.05, 10.57], [1.71, 3.81, 0.95], [3.79, 10.58, 4.14], [9.84, 9.56, 2.09], [7.19, 6.58, 3.68], [9.81, 4.19, 5.35], [1.77, 9.16, 10.19], [4.01, 4.12, 7.66], [1.57, 10.69, 2.55], [9.8, 8.64, 4.77], [10.6, 0.49, 8.72], [4.1, 10.84, 0.97], [9.61, 4.04, 1.42], [0.79, 2.35, 3.32], [6.35, 3.69, 6.04], [8.17, 5.22, 7.73], [5.8, 6.76, 8.88], [8.03, 7.6, 6.16], [10.35, 7.36, 7.22], [3.22, 1.93, 2.38], [7.03, 1.6, 7.81], [0.84, 4.95, 3.61], [6.42, 6.21, 0.83], [2.3, 3.34, 9.23], [7.52, 8.57, 1.1], [7.97, 0.72, 10.6], [10.11, 9.09, 9.9], [0.71, 5.85, 9.0], [4.22, 5.02, 3.68], [4.85, 1.5, 6.26], [9.52, 6.82, 2.37], [7.02, 9.46, 8.54], [5.4, 9.74, 6.32], [1.58, 10.56, 5.44], [7.12, 1.39, 5.14], [2.75, 3.09, 5.03], [0.47, 6.85, 0.62], [8.7, 1.55, 2.7], [2.52, 0.15, 7.84], [5.69, 6.28, 5.94], [7.29, 3.61, 10.59]], "Si": [[9.44, 8.38, 6.34], [4.51, 1.27, 1.6], [2.1, 7.29, 5.68], [6.38, 2.13, 6.41], [4.56, 7.6, 9.53], [6.09, 7.81, 1.08]], "Zn": [[5.84, 10.83, 7.92], [2.27, 7.47, 0.2], [7.0, 2.4, 3.21], [8.93, 0.14, 1.36], [2.57, 5.19, 8.51], [3.11, 3.01, 10.86], [0.32, 10.58, 10.45], [9.92, 5.6, 8.28], [8.64, 0.37, 4.38], [9.03, 2.62, 0.01]]}}, "density": {"method": "The volume that VASP's r²SCAN+rVV10 gave after the learned potential's quench.", "known_error": "It was 4% from the measured density (root mean square) in 45 oxide glasses and dense films.", "g_per_cm3": 5.92}, "thermal_conductivity": {"method": "Calculated by the harmonic theory of Allen and Feldman, in r²SCAN+rVV10 without spin, by our plane-wave PAW DFT code. That relaxed the cell's atoms again at its volume, to 0.003 eV/Å, and found its force constants by perturbation theory, at 500 eV and Γ. They were interpolated to 4×4×4 wavevectors, with the long-ranged forces of the Born charges. A mode's diffusivity sums its couplings to the others by the heat flux, and we gave that sum's delta function a Gaussian's standard deviation of 1 meV, which is four spacings of the lower half of the modes. The modes have Bose–Einstein statistics, and the structure is frozen at every temperature. Anharmonicity, the long free paths of sound waves, any electrons' heat and a film's interfaces are left out.", "known_error": "It usually reads low, and it failed its check on films. For about 55 bulk oxide glasses at room temperature, it gave a median 0.8 of the measured value, and 0.65 to 1.1 for eight in ten. About a quarter of those were measured as diffusivities, which we multiplied by our own heat capacities. For 19 oxide and nitride films the median was 0.8 too, but that range was 0.5 to 1.6, and it predicted the changes between one laboratory's films no better than assuming none. In–Zn and In–Ga–Zn oxides read 0.45 to 0.75, and no oxide of Hf or Zr could be checked. Other temperatures are nearly unchecked, and the cold values can be much lower still, as Si₃N₄'s was at 100 K.", "at_300_k_w_per_m_k": 0.709, "along_x_y_and_z_at_300_k_w_per_m_k": [0.749, 0.674, 0.705], "by_temperature_w_per_m_k": {"100 K": 0.422, "150 K": 0.541, "200 K": 0.62, "250 K": 0.673, "300 K": 0.709, "400 K": 0.753, "500 K": 0.777, "600 K": 0.791}}, "dielectric_response": {"method": "Perturbation theory in r²SCAN+rVV10 by our DFT code, on a shifted 2×2×2 mesh, with the ions' part from the harmonic modes at Γ. One soft mode can dominate that part in a cell.", "known_error": "These weren't themselves checked against measurements. In 356 oxide cells both constants were a median 2% above those of a method in VASP, whose static constant erred by about 25% against measured oxides. That one was 1.6 to 1.8 times too high for five of nine films with much La or Zr, and only 0.4 to 0.6 of the four highest measured constants, those of Nb₂O₅, SrTa₂O₆, LaLuO₃ and a bismuth borate.", "electronic_dielectric_constant": 4.01, "static_dielectric_constant": 14.1, "mean_born_charges_e": {"In": 3.23, "O": -2.04, "Si": 3.29, "Zn": 2.07}}, "notes_on_the_results": {"remarks": ["1 of the 6 melts showed Bragg peaks at first, and ended amorphous only when cooled again, faster."]}, "run_times": ["r²SCAN+rVV10 relaxation, perturbation theory with a field and Allen–Feldman sums in our DFT code (103 atoms): 733 s on 16 vCPUs (AMD EPYC)."]}